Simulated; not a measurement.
{"formula": "LiHg2AlS4", "space_group": "I-4", "property": "band gap", "method": {"name": "HSE06, without phonons or spin–orbit coupling, but for the values that name the coupling", "program": "dft", "known_error": "In our tests on 150 semiconductors to which it gave 1 to 4 eV, HSE06 missed the measured gap by 0.3 eV on average, and was up to about 1 eV too narrow in ionic ones."}, "notes": ["The change that spin–orbit coupling makes to the gap is from HSE06 made self-consistent with it."], "values": {"band_gap_eV": 2.46, "gap_type": "direct", "valence_top_at": "Γ", "conduction_bottom_at": "Γ", "least_direct_gap_eV": 2.46, "band_gap_with_spin_orbit_eV": 2.45, "least_direct_gap_with_spin_orbit_eV": 2.45}, "structure": {"cell": {"a": 5.638, "c": 11.339}, "sites": [["Li", "2a", 0, 0, 0], ["Hg", "2b", 0, 0, 0.5], ["Hg", "2c", 0, 0.5, 0.25], ["Al", "2d", 0, 0.5, 0.75], ["S", "8g", 0.2145, 0.2619, 0.8701]], "relaxed_in": "r²SCAN", "starting_structure": "a calculated one from the Alexandria database"}, "ground_state": {"method": "r²SCAN", "program": "dft", "energy_above_hull_meV_per_atom": 20, "band_gap_eV": 1.87, "band_gap_with_spin_orbit_eV": 1.85, "magnetic_order": "none"}, "run_times": {"this_property": ["HSE06 single point, 2 runs (8 atoms): 7 s (3×3×3 k-mesh) and 13 s (4×4×4 k-mesh) on 16 vCPUs (Intel Xeon).", "HSE06+SOC single point (8 atoms, 3×3×3 k-mesh): 32 s on 16 vCPUs (Intel Xeon).", "Together these used 14 vCPU-minutes."]}}